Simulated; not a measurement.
{"formula": "Mg2IrAu", "space_group": "P4/mmm", "property": "plasma frequency and Fermi velocity", "method": {"name": "r²SCAN", "program": "The DFT code and BoltzTraP2 26.3.1", "known_error": "In our tests on 28 metals, its plasma frequencies missed the measured ones by 13% in the median and were mostly too high, most of all in the magnets Fe and FeSn, at 1.7 and 2.6 times the measured."}, "notes": ["BoltzTraP2 interpolated the bands from 720 irreducible k-points. The sums over the Fermi surface are at 300 K, without spin–orbit coupling. The plasma frequency is Drude's, unscreened. All electrons are taken to have one mean free path λ, which isn't calculated. Correlations that make electrons heavier are left out."], "caution": "The crystal's structure or ground state is in some doubt; see the notes after the results.", "structure": {"cell": {"a": 4.422, "c": 3.23}, "sites": [["Mg", "2e", 0, 0.5, 0.5], ["Ir", "1a", 0, 0, 0], ["Au", "1c", 0.5, 0.5, 0]], "relaxed_in": "r²SCAN", "starting_structure": "a calculated one from the Alexandria database"}, "values": {"plasma_frequency_eV": 5.94, "rms_fermi_velocity_1e5_m_per_s": 8.1, "resistivity_times_mean_free_path_1e-16_ohm_m2": 12.5, "lowest_plasma_frequency_eV": 3.47, "highest_plasma_frequency_eV": 6.85, "resistivity_times_mean_free_path_along_best_axis_1e-16_ohm_m2": 9.43, "resistivity_times_mean_free_path_along_worst_axis_1e-16_ohm_m2": 35.1}, "ground_state": {"method": "r²SCAN", "program": "dft", "energy_above_hull_meV_per_atom": 22, "magnetic_order": "none"}, "notes_on_the_results": {"notes": ["The plasma frequency is 6.85 eV in the ab plane and 3.47 along c, with a root mean square of 5.94. On their own k-mesh, these sums have 0.33 states per eV and atom at the Fermi level.", "The resistivity times λ is 9.43 × 10⁻¹⁶ Ω m² in the ab plane and 35.1 along c, with a harmonic mean of 12.5.", "The remaining notes are on the crystal's structure and ground state.", "The crystal lies 22 meV per atom above another structure of this formula, one from Alexandria in space group P4/mmm too but with its atoms arranged differently."]}, "run_times": {"this_property": ["r²SCAN single point with band energies, 5 runs (4 atoms, 686 k-points): from 7 s (bands at 120 k-points) to 12 s (bands at 320 k-points) on 4 vCPUs (AMD EPYC), summing to 47 s.", "BoltzTraP2, band interpolation and Boltzmann transport, 3 runs (4 atoms, 3 bands): from 12 s (294 irreducible k-points) to 13 s (120 irreducible k-points) on 4 vCPUs (AMD EPYC), summing to 37 s.", "Together these used 5.6 vCPU-minutes."]}}